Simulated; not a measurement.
{"formula": "V4CrGa", "space_group": "C2/m", "property": "Bader charges", "method": {"name": "r²SCAN, with Bader's analysis of the density", "program": "our DFT code", "known_error": "In our tests on over 100 crystals, our DFT code's and VASP's mean charges of an element differed by 0.01 e in the median, and by about 0.3 e at most, in perchlorates, where our DFT code's match a calculation with all the electrons."}, "notes": ["Sites are numbered by element in the order of the structure's list, and are given only where an element's atoms differ by 0.05 e or more.", "A Bader charge is not an oxidation state: in a salt it's usually smaller, and in an alloy it also counts how the atoms share the space.", "Our own script averages the atoms' charges, and gives any maximum of the density on a bond between two like atoms of a non-metal or metalloid to those atoms.", "Electrons between the atoms, as in an electride, count as an atom's unless the density has a maximum there.", "The remaining notes are on the crystal's structure and ground state.", "r²SCAN puts the magnetic metals Cr, Fe and Co too low in energy beside many of their compounds, so one that has been made can seem unstable, most of all where that element is among its competing phases.", "r²SCAN can give a metal moments that are too large, or that the real one lacks, and can choose the wrong order."], "structure": {"cell": {"a": 9.095, "b": 4.212, "c": 5.209, "beta": 125.79}, "sites": [["V", "4i", 0.325, 0, 0.4962], ["V", "4i", 0.3412, 0, 0.0225], ["Cr", "2a", 0, 0, 0], ["Ga", "2c", 0, 0, 0.5]], "relaxed_in": "r²SCAN", "starting_structure": "a calculated one from the Alexandria database"}, "values": {"mean_charges_e": {"V": 0.3, "Cr": -0.31, "Ga": -0.9}, "charges_of_unlike_sites_e": {"V1": 0.26, "V2": 0.34}, "mean_basin_volumes_Å3": {"V": 12.6, "Cr": 14.2, "Ga": 16.5}}, "ground_state": {"method": "r²SCAN", "program": "our DFT code", "energy_above_hull_meV_per_atom": 115, "magnetic_order": "antiferromagnetic"}, "run_times": {"this_property": ["Our DFT code, r²SCAN single point with Bader charges (12 atoms, 576 k-points, spin-polarised): 2.4 min on 16 vCPUs (Intel Xeon)."]}}